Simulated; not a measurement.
{"formula": "BaAgAu2In", "space_group": "I-4m2", "property": "Bader charges", "method": {"name": "r²SCAN, with Bader's analysis of the density", "program": "our DFT code", "known_error": "In our tests on over 100 crystals, our DFT code's and VASP's mean charges of an element differed by 0.01 e in the median, and by about 0.3 e at most, in perchlorates, where our DFT code's match a calculation with all the electrons."}, "notes": ["A Bader charge is not an oxidation state: in a salt it's usually smaller, and in an alloy it also counts how the atoms share the space.", "Our own script averages the atoms' charges, and gives any maximum of the density on a bond between two like atoms of a non-metal or metalloid to those atoms.", "Electrons between the atoms, as in an electride, count as an atom's unless the density has a maximum there.", "The values leave out spin–orbit coupling."], "values": {"mean_charges_e": {"Ba": 1.35, "Ag": -0.1, "Au": -0.85, "In": 0.45}, "mean_basin_volumes_Å3": {"Ba": 26.4, "Ag": 22.0, "Au": 27.6, "In": 22.3}}, "structure": {"cell": {"a": 4.46, "c": 12.666}, "sites": [["Ba", "2a", 0, 0, 0], ["Ag", "2c", 0, 0.5, 0.25], ["Au", "4e", 0, 0, 0.3893], ["In", "2d", 0, 0.5, 0.75]], "relaxed_in": "r²SCAN", "starting_structure": "a calculated one from the Alexandria database"}, "ground_state": {"method": "r²SCAN", "program": "our DFT code", "energy_above_hull_meV_per_atom": 28, "magnetic_order": "none"}, "run_times": {"this_property": ["Our DFT code, r²SCAN single point with Bader charges (5 atoms, 800 k-points): 27 s on 4 vCPUs (AMD EPYC)."]}}